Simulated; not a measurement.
{"formula": "MoSi2", "space_group": "P6_222", "property": "a dopant's or impurity's charge states, levels and formation energy", "of": {"defect": "interstitial W"}, "series": ["Guests between the atoms in MoSi2 (P6_222)", "W between the atoms in different crystals"], "results": {"r²SCAN": {"method": {"name": "r²SCAN supercell at one k-point, searched from several starting structures in PBEsol, with more supplied afterwards, corrected for its size, and set against HSE06's band edges", "program": "VASP 6.6.1 for the supercells and the alignment of the band edges, and our DFT code for the host's permittivities, gap in HSE06 and competing phases, with our own scripts for the search, the relaxations and the size correction", "known_error": "As it's run here, against 10 measured levels of interstitials (all in Si or Ge), this method was 0.08 eV off on average, or 7% of the gap (18% at worst), where guessing mid-gap is 27% off. Any that it didn't find in the gap (2) count as at its edge. That passed our mark. As it's run here, against 33 measured levels of 4d and 5d metals on a site (21 in Si or Ge), this method was 0.18 eV off on average, or 14% of the gap (35% at worst), and mostly too high, where guessing mid-gap is 26% off. Any that it didn't find in the gap (5) count as at its edge. That passed our mark. For impurities of all sorts it missed our pass mark in Ge, since it lacked over a fifth of the levels and it often mistook the change from one guest to another: 29 levels were 24% of the gap off on average, and mostly too high. The tests of the method as it's run here weren't blind: the calculation, and our rules for which values count, were refined after results on those cases had been seen, though nothing was fitted to them. Formation energies were checked only for 8 interstitial 3d metals in Si, and were 0.43 eV (16%) from measured ones on average, and mostly too low.", "formation_energies": "They are VASP's, all lowered by 0.04 eV, which is our DFT code's difference from it on single points at a charge of 0, each with its own elements. That is because VASP's PAW files here are lighter."}, "values": {"host_band_gap_in_HSE06_eV": 0.54, "stable_charges": [2, 0, -2], "further_charges_may_be_stable": true, "transition_levels": [{"charges": "+2/0", "above_valence_band_eV": 0.08, "below_conduction_band_eV": 0.46}, {"charges": "0/-2", "above_valence_band_eV": 0.39, "below_conduction_band_eV": 0.15}], "formation_energy_with_fermi_level_at_valence_band_top_eV": {"+2": 8.9, "+1": 9.15, "0": 9.05, "-2": 9.83}, "formation_energy_with_fermi_level_in_mid_gap_eV": 9.05, "growth_for_these_energies": {"favours_the_defect": "most", "chemical_potentials_from_elements_at_0_K_eV": {"W": -0.25}, "in_equilibrium_with": ["solid Mo₅Si₃ from the Materials Project", "solid WMo₃Si₈ from our own calculations"]}}, "bader_charges": {"method": "Bader's partition of r²SCAN's density in our DFT code, on VASP's structures and spins, in units of e. They are usually much smaller than formal charges.", "doubt": "For this defect, or for many in silicon, our DFT code warned of the partition, or left some electrons in basins without a nucleus. So all these charges may be far off.", "by_the_cell's_charge": {"+2": {"guest": -0.86, "nearest_neighbours": [{"element": "Mo", "count": 2, "mean_charge": 0.11, "in_the_perfect_crystal": 0.18}, {"element": "Si", "count": 4, "mean_charge": -0.01, "in_the_perfect_crystal": -0.09}]}, "0": {"guest": 0.13, "nearest_neighbours": [{"element": "Mo", "count": 1, "mean_charge": -0.44, "in_the_perfect_crystal": 0.18}, {"element": "Si", "count": 8, "mean_charge": -0.09, "in_the_perfect_crystal": -0.09}]}, "−2": {"guest": 0.16, "nearest_neighbours": [{"element": "Si", "count": 10, "mean_charge": -0.13, "in_the_perfect_crystal": -0.09}]}}}, "second_code": {"method": "Our DFT code repeated the stable states in r²SCAN as single points on VASP's structures and spins, with its own PAW files and its own energies of the elements. It then searched each for a lower electronic state, with the spin free and the atoms held. The structures, the band edges, any change in a larger supercell and any hydrogen-like estimate are taken from the first calculation, so those aren't checked.", "levels_above_valence_band": {"(+2/0)": {"VASP_eV": 0.08, "dft_eV": 0.07, "difference_as_percent_of_the_gap": -0.4}}, "formation_energy_from_the_elements_in_mid_gap": {"VASP_eV": 8.84, "dft_eV": 8.8, "difference_as_percent": -0.4}, "search_by_charge": {"+2": "It found no state more than 0.05 eV lower.", "0": "It found no state more than 0.05 eV lower.", "−2": "It found no state more than 0.05 eV lower."}}}, "HSE06": {"method": {"name": "HSE06 supercell at one k-point, with the atoms relaxed from where r²SCAN left them after a search in PBEsol, and from the structures that were supplied afterwards, and corrected for its size", "program": "Our DFT code, after the semilocal runs in VASP 6.6.1, with our own scripts for the search, the relaxations and the size correction", "known_error": "As it's run here, against 9 measured levels of interstitials (all in Si or Ge), this method was 0.13 eV off on average, or 12% of the gap (28% at worst), where guessing mid-gap is 26% off. Any that it didn't find in the gap (2) count as at its edge. That missed our pass mark, since it lacked over a fifth of the levels. It gave no value for 1 more. As it's run here, against 33 measured levels of 4d and 5d metals on a site (21 in Si or Ge), this method was 0.12 eV off on average, or 10% of the gap (32% at worst), and mostly too high, where guessing mid-gap is 26% off. Any that it didn't find in the gap (6) count as at its edge. That passed our mark. For impurities of all sorts it missed our pass mark in Ge, since it lacked over a fifth of the levels and it often mistook the change from one guest to another: 30 levels were 24% of the gap off on average, and mostly too high. The tests of the method as it's run here weren't blind: the calculation, and our rules for which values count, were refined after results on those cases had been seen, though nothing was fitted to them."}, "values": {"host_band_gap_eV": 0.54, "stable_charges": null, "transition_levels": [{"charges": "+2/+1", "above_valence_band_eV": null, "below_conduction_band_eV": null}, {"charges": "+1/0", "above_valence_band_eV": null, "below_conduction_band_eV": null}, {"charges": "0/-2", "above_valence_band_eV": null, "below_conduction_band_eV": null}]}}, "DD-RSH-CAM": {"method": {"name": "DD-RSH-CAM supercell at one k-point, with the atoms relaxed from where r²SCAN left them after a search in PBEsol, and from the structures that were supplied afterwards, and corrected for its size", "program": "Our DFT code, after the semilocal runs in VASP 6.6.1, with our own scripts for the search, the relaxations and the size correction", "known_error": "As it's run here, against 9 measured levels of interstitials (all in Si or Ge), this method was 0.23 eV off on average, or 20% of the gap (54% at worst), and mostly too high, where guessing mid-gap is 26% off. Any that it didn't find in the gap (2) count as at its edge. That missed our pass mark, since it lacked over a fifth of the levels. It gave no value for 1 more. As it's run here, against 31 measured levels of 4d and 5d metals on a site (21 in Si or Ge), this method was 0.17 eV off on average, or 13% of the gap (32% at worst), and mostly too high, where guessing mid-gap is 25% off. Any that it didn't find in the gap (6) count as at its edge. That passed our mark. It gave no value for 2 more. For impurities of all sorts it missed our pass mark in Ge, since it lacked over a fifth of the levels and it often mistook the change from one guest to another: 30 levels were 23% of the gap off on average, and mostly too high. The tests of the method as it's run here weren't blind: the calculation, and our rules for which values count, were refined after results on those cases had been seen, though nothing was fitted to them."}, "values": {"host_band_gap_eV": 0.36, "stable_charges": null, "transition_levels": [{"charges": "0/-2", "above_valence_band_eV": null, "below_conduction_band_eV": null}]}}}, "formation_energy_from_the_elements_in_mid_gap": {"about": "The guest comes from its element at 0 K, and any atom that it replaces returns to its own, so no compound limits their chemical potentials. The Fermi level is in the middle of HSE06's gap, and each method has its own lowest charge there. The elements have r²SCAN's structures and magnetic orders in each method, but for weak moments and moves worth under 0.05 eV, and any change that r²SCAN found in a larger supercell is added in each. Unless it's noted otherwise, the r²SCAN and rev-vdW-DF2 values are VASP's, shifted by our DFT code's difference from it on single points in r²SCAN. The HSE06 value comes from the same code and supercells as its levels, with no dispersion forces. The rev-vdW-DF2 value comes from single points in VASP on r²SCAN's structures and spins, at each charge within 0.5 eV of the lowest in r²SCAN. HSE06's and rev-vdW-DF2's formation energies haven't been checked against measurements. The charge in mid-gap is 0 in r²SCAN, −2 in rev-vdW-DF2.", "r²SCAN": {"program": "VASP, shifted towards our DFT code", "charge": 0, "energy_eV": 8.8}, "HSE06": {"no_value": "It isn't settled in this method."}, "rev-vdW-DF2": {"program": "VASP, shifted towards our DFT code", "charge": -2, "energy_eV": 8.81}, "agreement": {"on_the_sign": "they agree", "spread_eV": 0.01, "spread_as_percent_of_the_mean_size": 0}}, "explaining_quantities": {"about": "These are for the first supercell, and the charges that came out stable, except those whose energy is only an estimate. Each functional relaxes from the last one's structure, and stops once it's predicted to gain under 8 meV more (16 in r²SCAN, after its first step), so distances may be a few hundredths of an Å off its own minimum, or still the last one's. One k-point can split bonds that should be equal, by as much as 6% for a soft centre in a narrow gap, and so a splitting of that size doesn't show a real distortion. A guest's move off its site may be false too. Orbitals are Kohn–Sham ones at the supercell's one k-point, which misses the band edges, and count from that functional's own valence-band top with no correction for the cell's charge, so they aren't transition levels. The nearest atoms needn't all be bonded.", "host_band_edges_on_r²SCAN's_structure_with_the_mean_potentials_aligned": {"r²SCAN": {"valence_band_top_eV": 0.0, "conduction_band_bottom_eV": 0.16}, "HSE06": {"valence_band_top_eV": -0.21, "conduction_band_bottom_eV": 0.32}}, "host_static_permittivity_in_r²SCAN_principal_values": [47.0, 55.0, 55.0], "r²SCAN": {"moments_and_shares": "within VASP's atomic spheres", "by_charge": {"+2": {"no_atom_moved_in_this_functional": true, "nearest_atoms_Å": {"Si": [2.29, 2.3, 2.33, 2.33], "Mo": [2.4, 2.4]}, "largest_move_of_a_host_atom_Å": 0.74, "the_cell's_moment_μB": 0, "highest_filled_orbital": {"eV": -0.39, "percent_on_the_guest": 1}, "lowest_empty_orbital": {"eV": 0.34, "percent_on_the_guest": 7}}, "0": {"nearest_atoms_Å": {"Si": [2.47, 2.49, 2.54, 2.57, 2.59, 2.61, 2.63, 2.64], "Mo": [2.62, 3.09]}, "largest_move_of_a_host_atom_Å": 2.41, "the_cell's_moment_μB": 0, "highest_filled_orbital": {"eV": -0.17, "percent_on_the_guest": 4}, "lowest_empty_orbital": {"eV": 0.37, "percent_on_the_guest": 7}}, "-2": {"nearest_atoms_Å": {"Si": [2.5, 2.54, 2.59, 2.6, 2.62, 2.66, 2.67, 2.72, 2.75, 2.76]}, "largest_move_of_a_host_atom_Å": 3.2, "the_cell's_moment_μB": 0, "highest_filled_orbital": {"eV": -0.2, "percent_on_the_guest": 1}, "lowest_empty_orbital": {"eV": 0.45, "percent_on_the_guest": 5}}}}, "HSE06": {"moments_and_shares": "Hirshfeld's and Voronoi's, in our DFT code", "by_charge": {"+2": {"is_settled": false, "nearest_atoms_Å": {"Si": [2.28, 2.29, 2.32, 2.33], "Mo": [2.39, 2.4]}, "largest_move_of_a_host_atom_Å": 0.74, "the_cell's_moment_μB": 0, "highest_filled_orbital": {"eV": -0.42, "percent_on_the_guest": 1}, "lowest_empty_orbital": {"eV": 0.72, "percent_on_the_guest": 5}}, "+1": {"is_settled": false, "nearest_atoms_Å": {"Si": [2.47, 2.51, 2.54, 2.57, 2.6, 2.61, 2.62, 2.64], "Mo": [2.65, 3.09]}, "largest_move_of_a_host_atom_Å": 2.44, "the_cell's_moment_μB": 1, "moment_on_the_guest_μB": 0.02, "highest_filled_orbital": {"eV": -0.21, "percent_on_the_guest": 3}, "lowest_empty_orbital": {"eV": 0.39, "percent_on_the_guest": 3}}, "0": {"is_settled": false, "nearest_atoms_Å": {"Si": [2.46, 2.49, 2.55, 2.57, 2.59, 2.61, 2.63, 2.64], "Mo": [2.64]}, "largest_move_of_a_host_atom_Å": 2.42, "the_cell's_moment_μB": 0, "highest_filled_orbital": {"eV": -0.21, "percent_on_the_guest": 3}, "lowest_empty_orbital": {"eV": 0.72, "percent_on_the_guest": 5}}, "-2": {"is_settled": false, "nearest_atoms_Å": {"Si": [2.51, 2.54, 2.59, 2.61, 2.62, 2.67, 2.68, 2.73, 2.74, 2.77], "Mo": [3.13]}, "largest_move_of_a_host_atom_Å": 3.21, "the_cell's_moment_μB": 0, "highest_filled_orbital": {"eV": -0.29, "percent_on_the_guest": 2}, "lowest_empty_orbital": {"eV": 0.81, "percent_on_the_guest": 4}}}}, "DD-RSH-CAM": {"moments_and_shares": "Hirshfeld's and Voronoi's, in our DFT code", "by_charge": {"0": {"is_settled": false, "nearest_atoms_Å": {"Si": [2.47, 2.49, 2.55, 2.57, 2.59, 2.61, 2.64, 2.64], "Mo": [2.63, 3.08]}, "largest_move_of_a_host_atom_Å": 2.42, "the_cell's_moment_μB": 0, "highest_filled_orbital": {"eV": -0.22, "percent_on_the_guest": 3}, "lowest_empty_orbital": {"eV": 0.54, "percent_on_the_guest": 5}}, "-2": {"is_settled": false, "nearest_atoms_Å": {"Si": [2.5, 2.54, 2.59, 2.61, 2.62, 2.67, 2.67, 2.73, 2.75, 2.77], "Mo": [3.13]}, "largest_move_of_a_host_atom_Å": 3.21, "the_cell's_moment_μB": 0, "highest_filled_orbital": {"eV": -0.26, "percent_on_the_guest": 1}, "lowest_empty_orbital": {"eV": 0.61, "percent_on_the_guest": 4}}}}}, "structure": {"host": {"relaxed_in": "r²SCAN", "relaxed_by": "our DFT code", "cell": {"a": 4.584, "c": 6.577}, "sites": [["Mo", "3c", 0.5, 0, 0], ["Si", "6i", 0.1639, 0.3278, 0]], "starting_structure": "a calculated one from the Materials Project"}, "defect_in_r²SCAN": {"supercell_vectors_Å": [[0.0, -7.94, -6.577], [0.0, -7.94, 6.577], [-9.168, 0.0, -6.577]], "the_16_nearest_atoms_from_the_guest_by_charge_Å": {"+2": [["Si", -1.67, -0.12, 1.56], ["Si", 1.66, -0.14, -1.58], ["Si", 1.31, -1.43, 1.29], ["Si", -1.34, -1.42, -1.28], ["Mo", 1.3, 1.54, 1.3], ["Mo", -1.34, 1.52, -1.3], ["Mo", 1.12, -2.56, -1.06], ["Mo", -1.17, -2.56, 1.07], ["Si", 1.08, 2.62, -1.06], ["Si", -1.12, 2.63, 1.07], ["Mo", -0.04, -0.6, -3.3], ["Mo", 0.0, -0.6, 3.31], ["Si", 3.43, 0.09, 1.14], ["Si", -3.48, 0.09, -1.12], ["Mo", 3.47, 1.42, -1.08], ["Si", -0.04, 2.12, -3.31]], "0": [["Si", -1.1, -0.72, 2.09], ["Si", 1.28, 0.59, 2.05], ["Si", -1.28, 0.75, -2.06], ["Si", -2.19, -1.35, -0.14], ["Si", 0.08, 2.59, -0.1], ["Si", -2.27, 1.3, 0.01], ["Mo", 1.75, -1.12, -1.59], ["Si", 2.39, 1.09, -0.18], ["Si", 0.18, -2.63, -0.15], ["Mo", -1.07, 1.96, 2.13], ["Si", 0.38, -0.23, -3.13], ["Si", 2.76, -1.58, 0.36], ["Mo", 1.21, 1.9, -2.31], ["Mo", 1.24, -2.1, 2.16], ["Mo", -1.07, -2.03, -2.39], ["Si", -3.33, 0.54, 2.08]], "-2": [["Si", -0.87, -2.18, -0.85], ["Si", 1.17, -0.75, 2.13], ["Si", -1.13, 0.75, 2.21], ["Si", 0.04, 1.4, -2.19], ["Si", -2.21, 1.4, -0.05], ["Si", 0.03, 2.66, 0.01], ["Si", 2.32, -1.33, -0.08], ["Si", 2.36, 1.35, -0.01], ["Si", -2.48, -1.15, 0.27], ["Si", 0.21, -1.16, -2.5], ["Mo", -2.18, 0.0, -2.24], ["Mo", 0.52, -3.02, 0.68], ["Mo", 1.21, 2.0, 2.15], ["Mo", -1.23, -1.81, 2.35], ["Mo", 2.35, 0.11, -2.23], ["Si", -1.08, 3.34, 2.13]]}}}, "notes": {"on all the methods": ["Charges from +4 to −4 were calculated, in a supercell of 72 atoms whose images lie 10.3 Å apart. There, at one mean-value k-point, away from Γ, VASP relaxed 145 defect structures with PBEsol, and then, with r²SCAN, the best at each charge that the defect held. A relaxation stops, often at its first step in the second functional, once it is predicted to gain under 4 meV more in the first or 8 meV in the second (16 after its first step), and that gain is counted. One that runs out of steps may have up to 50 meV left. The size correction (after Kumagai and Oba) uses a static permittivity of 47 to 55 by axis. That permittivity may not be converged. Of the structures in PBEsol, 84 began from random places, at charges of +2, +1, 0, −1, −2, −3 and −4, and one of these came to no usable end. Where PBEsol left other forms near the best there, the lowest few were relaxed in r²SCAN too. Last, seven in PBEsol began from the best structure of a nearby charge. That stage, with its finds carried to nearby charges, lowered the first supercell's own state by 0.14 eV at +2, 0.25 eV at +1, 0.50 eV at 0, 0.29 eV at −1, 0.34 eV at −2, 0.10 eV at −3 and 0.21 eV at −4. After all that, five more structures were supplied, since other runs of ours suggested a lower state or a further stable charge. At +2, +1, 0, −2 and −4 there were five that we had reached by relaxations, at this charge or others, from a starting structure with the guest in a host atom's place and that atom beside it. Each was relaxed in r²SCAN in the first supercell. That lowered r²SCAN's own state by 0.17 eV at +1, 0.17 eV at 0, 0.16 eV at −2 and 0.28 eV at −4. At +2 it came to no usable end in r²SCAN. Each form that we had reached so was also tried in PBEsol at any nearby charge where it seemed promising, and only the best were supplied.", "With r²SCAN, VASP also ran the states that are stable or nearly so in a larger supercell, of 162 atoms whose images lie 13.2 Å apart, but at a charge of −2, a carrier that was held in the first cell didn't stay localised there by our test, which can be too strict. So they all keep the first cell's energies, of which that state's is less sure than usual.", "But for what was supplied, only its likeliest places and some random ones were calculated, so a lower one may have been missed.", "A guest that takes a host atom's site, and leaves that atom between the others, can count as this defect too, but the search often misses such forms. The values aren't compared with those of the two as separate defects, which may cost less.", "Only the nearest neighbours are listed, so longer bonds may be left out.", "Every value leaves out spin–orbit coupling, which in r²SCAN hardly changes the host's gap. It is strong in the 5d shell of W, so any level or spin that involves that shell is less sure.", "The host was relaxed with its symmetry kept. On a coarser k-mesh that both codes took, VASP's gap with the supercell's PAW files differs from our DFT code's in HSE06 by +0.002 eV (+0.4%), and in DD-RSH-CAM by −0.005 eV (−1.4%).", "DD-RSH-CAM's share of exact exchange comes from the electronic permittivity in r²SCAN, and wasn't made self-consistent. Fitted to the screening in the random-phase approximation on r²SCAN's bands, its inverse range is 1.50 Å⁻¹.", "The search can still miss a lower structure. In 91 settled defects of a random sample, twelve further random starting structures at each charge that they held lowered the least energy at some Fermi level by over 0.1 eV in 11, in r²SCAN's first supercell. The median of those falls was 0.4 eV (17% of the gap), and the largest 1.9 eV. Counting unstable charges too, 27 of 424 states fell by over 0.1 eV. This record's values include no such further random structures.", "At a charge of +2, +1, −1, −2, −3 and −4, the stage with random starts replaced the search's earlier state, for a gain of under 0.5 eV. That earlier state didn't go on to any larger supercell or hybrid, where it could be the lower. ", "These energies are the first supercell's alone, at one k-point. ", "To scale any error here, 0.1 eV is 19% of this crystal's gap in HSE06. The tests and other runs of ours that the methods' notes cite mostly used earlier builds of the programs."], "on r²SCAN": ["Aligned by the mean electrostatic potential, HSE06's valence-band top lies 0.21 eV below r²SCAN's, and its conduction-band bottom 0.16 eV above r²SCAN's, whose gap is 0.16 eV with the supercell's settings. Unless it is said below, a deep level stays put while those edges move, so its depth changes by that edge's shift.", "The level (+2/0) takes more than one electron at once (negative U), and there the charge +1 lies 0.18 eV higher. The level (0/−2) is where those two charges cross, but the charge −1 may be stable between them, since its hole might trap itself in so polar a crystal, and no distortion that would trap it was calculated. The charge of 0 may not be stable at all, since the state at a charge of −1 may lie lower.", "At a charge of +2, it has 4 Si at 2.29 to 2.33 Å and 2 Mo at 2.40 Å, and 2 Si atoms have moved 0.7 Å away from it. At a charge of 0, it has 8 Si at 2.47 to 2.64 Å and 1 Mo at 2.62 Å, and one Mo atom has moved 2.4 Å away from it. At a charge of −2, it has 10 Si at 2.50 to 2.76 Å, and one Mo atom has moved 3.2 Å away from it.", "From its element at 0 K, whatever else that would form, it costs 0.25 eV less.", "The following capture's numbers are only for information, and aren't settled, since a carrier has a wide orbital, which so small a cell confines. At a charge of +2 the defect can capture an electron from the conduction-band bottom, which frees 0.28 eV. The atoms then rearrange, by 36.2 amu^½ Å in mass-weighted distance. An atom moves by 1.5 Å or more, even to the nearest copy of the final structure. Any error in HSE06's gap passes into these energies. So this capture's relaxation may include a step from one well to another, which one pair of parabolas doesn't describe, and no phonon energy, Huang–Rhys factor, barrier or width is given. This capture is at the level (+2/+1), 0.26 eV above the valence-band top and 0.28 eV below the conduction-band bottom. That isn't among the levels above, since the state at a charge of +1 misses being stable by 0.18 eV where it comes nearest. In that state, with one unpaired electron and 56% of the atoms' spin on three Mo, it has 8 Si at 2.47 to 2.64 Å and 1 Mo at 2.63 Å, and one Mo atom has moved 2.4 Å away from it. The guest has a host atom's site at a charge of +1 but not at +2, so the zero-phonon line and any relaxation energy include that rearrangement, which a capture may not bring about.", "Where W has a partly filled d or f shell, its levels are less sure, since r²SCAN misplaces such a shell. That near the valence-band top, and at so high a charge, (+2/0) may not lie in the gap at all, given the error of the correction for the cell's size.", "These further numbers aren't settled. A state at a charge of −1 isn't counted, since a carrier might trap itself more deeply. If it is counted, then by r²SCAN's own states, at +2, +1, 0, −1, −2, −3 and −4, the metastable (−1/−2) lies 0.26 eV above the valence-band top.", "At a charge of −4, where it isn't stable, the last carriers may be the band's own, which only so small a cell holds near the defect. The level (+2/0) lies inside r²SCAN's own valence band, and would leave the gap if it moved with that edge to HSE06's. The level (0/−2) lies inside r²SCAN's own conduction band, and would leave the gap if it moved with that edge to HSE06's.", "The chemical potentials rest on energies at 0 K in r²SCAN, by our DFT code, of the elements, the host and any competing phases, each relaxed within its symmetry and searched for lower magnetic states in small cells. Those phases were picked from lists of known and predicted crystals by earlier calculations and learned potentials' estimates, so one may have been missed. Unmeasured cells that seem to be only the host with a little of the guest weren't counted.", "The potentials depend on a compound of which our lists have no measured structure. If it isn't really so stable, the defect would usually cost less.", "At a charge of 0 and −2 it has in effect taken one Mo's site in the first supercell, so the atom without a site is the host's."], "on HSE06": ["Our DFT code then relaxed the perfect cell and twelve of the defect's structures in HSE06, on the same lattice. The perfect cell's atoms hardly moved. The valence-band top and the gap of 0.54 eV are HSE06's by our DFT code for the crystal's own cell, whose atoms were relaxed likewise, but on a k-mesh and with its symmetry kept. That hardly changed the gap.", "At each structure's end our DFT code searched for a lower electronic state, with the net spin free. The atoms were held in that search, so it can miss a state that is lower only once they have moved. For the states that count it found none more than 0.03 eV lower.", "Last, this hybrid relaxed the defect straight from each supplied structure. At +1, 0, −2 and −4 that gave the state that counts, whose gain on relaxing is from there. At +2 that gave no clearly lower state that is counted.", "As the Fermi level rises through the gap, the defect's charge seems to go from +2 to +1, then 0, then −2. (+2/+1) isn't settled, and came out 0.01 eV above the valence-band top and 0.53 eV below the conduction-band bottom. (+1/0) isn't settled, and came out 0.08 eV above the valence-band top and 0.46 eV below the conduction-band bottom. (0/−2) isn't settled: at a charge of −1, its hole might trap itself in so polar a crystal, and no distortion that would trap it was calculated. Whatever that state's energy, the charges 0 and −2 cross 0.29 eV above the valence-band top and 0.25 eV below the conduction-band bottom. The charge of 0 may not be stable at all, since the state at a charge of −1 may lie lower.", "Counting from the valence-band top, the study from r²SCAN's energies, in the same gap, has (+2/0) at 0.08 eV; (0/−2) unsettled at 0.39 eV.", "At a charge of +2, it has 4 Si at 2.28 to 2.33 Å and 2 Mo at 2.39 Å, and 2 Si atoms have moved 0.7 Å away from it. At a charge of +1, with one unpaired electron and 50% of the atoms' spin on three Mo, it has 8 Si at 2.47 to 2.64 Å and 1 Mo at 2.65 Å, and one Mo atom has moved 2.4 Å away from it. At a charge of 0, it has 8 Si at 2.46 to 2.64 Å and 1 Mo at 2.64 Å, and one Mo atom has moved 2.4 Å away from it. At a charge of −2, it has 10 Si at 2.51 to 2.77 Å, and one Mo atom has moved 3.2 Å away from it.", "The defect's own relaxation in HSE06 gained 0.01 eV at +2, 0.02 eV at +1, 0.02 eV at 0, 0.03 eV at −2 and 0.04 eV at −4.", "Where W has a partly filled d or f shell, its levels are less sure, since its starting structures and spins come mostly from semilocal functionals, and a hybrid too can misplace such a shell. That near the valence-band top, and at so high a charge, (+2/+1) may not lie in the gap at all, given the error of the correction for the cell's size.", "These further numbers aren't settled. States at a charge of −1 and −3 aren't counted, since a carrier is held only weakly or loosely, and a distortion that wasn't calculated might trap it. If they are counted, then by HSE06's own states, at +2, +1, 0, −1, −2, −3 and −4, the metastable (−1/−2) lies 0.15 eV above the valence-band top, the uncounted state at a charge of −1 misses being stable by 0.14 eV and the uncounted state at a charge of −3 misses being stable by 0.55 eV.", "At a charge of +1, 0 and −2 it has in effect taken one Mo's site in the first supercell, so the atom without a site is the host's."], "on DD-RSH-CAM": ["Our DFT code then relaxed the perfect cell and twelve of the defect's structures in DD-RSH-CAM, on the same lattice. The perfect cell's atoms hardly moved. The valence-band top and the gap of 0.36 eV are DD-RSH-CAM's by our DFT code for the crystal's own cell, whose atoms were relaxed likewise, but on a k-mesh and with its symmetry kept. That hardly changed the gap. DD-RSH-CAM's share of exact exchange falls from 100% at short range to 4% at long range, which is the inverse of the crystal's electronic permittivity, and is half way between at 0.3 Å. Where a band edge is made of d levels whose shell isn't full, DD-RSH-CAM's gap can be far too wide: by 1 to 3 eV in the monoxides from MnO to NiO (Liu et al., 2020, J. Phys.: Condens. Matter 32, 015502). In our tests it is 0.7 eV too wide in TiO₂, whose shell is empty, and in LiCoO₂, whose cobalt has no moment, it is 6.5 eV where HSE06 gives 4.2.", "At each structure's end our DFT code searched for a lower electronic state, with the net spin free. The atoms were held in that search, so it can miss a state that is lower only once they have moved. For the states that count it found none more than 0.03 eV lower.", "Last, this hybrid relaxed the defect straight from each supplied structure. At 0, −2 and −4 that gave the state that counts, whose gain on relaxing is from there. At +2 and +1 that came to no usable end.", "As the Fermi level rises through the gap, the defect's charge seems to go from 0 to −2. (0/−2) isn't settled: at a charge of −1, its hole might trap itself in so polar a crystal, and no distortion that would trap it was calculated. Whatever that state's energy, the charges 0 and −2 cross 0.21 eV above the valence-band top and 0.15 eV below the conduction-band bottom. The charge of 0 may not be stable at all, since the state at a charge of −1 may lie lower. No positive state was found to be stable in the gap (though the crossing (+2/0) lies only 0.07 eV inside the valence band).", "Counting from the valence-band top, the study from r²SCAN's energies, in HSE06's gap of 0.5 eV, has (+2/0) at 0.08 eV; (0/−2) unsettled at 0.39 eV. That puts (+2/0) 0.46 eV below HSE06's conduction-band bottom.", "At a charge of 0, it has 8 Si at 2.47 to 2.64 Å and 1 Mo at 2.63 Å, and one Mo atom has moved 2.4 Å away from it. At a charge of −2, it has 10 Si at 2.50 to 2.77 Å, and one Mo atom has moved 3.2 Å away from it.", "At a charge of +2 it can rearrange, but the best such structure that was found misses being stable by 0.13 eV where it comes nearest: it has 4 Si at 2.28 to 2.33 Å and 2 Mo at 2.40 Å, and 2 Si atoms have moved 0.7 Å away from it.", "The defect's own relaxation in DD-RSH-CAM gained 0.01 eV at +2, 0.01 eV at +1, 0.02 eV at 0, 0.02 eV at −2 and 0.02 eV at −4.", "Where W has a partly filled d or f shell, its levels are less sure, since its starting structures and spins come mostly from semilocal functionals, and a hybrid too can misplace such a shell.", "These further numbers aren't settled. States at a charge of −1 and −3 aren't counted, since a carrier is held only weakly or loosely, and a distortion that wasn't calculated might trap it. If they are counted, then by DD-RSH-CAM's own states, at +2, +1, 0, −1, −2, −3 and −4, the metastable (−1/−2) lies 0.04 eV above the valence-band top, the uncounted state at a charge of −1 misses being stable by 0.17 eV and the uncounted state at a charge of −3 misses being stable by 0.59 eV. The energy of so spread an electron depends on the cell. At its one k-point, the perfect crystal's lowest empty level lies 0.40 eV above the conduction-band bottom, and the electron gains up to 0.08 eV by exchange with itself.", "At a charge of 0 and −2 it has in effect taken one Mo's site in the first supercell, so the atom without a site is the host's."]}, "run_times": ["HSE06 single point, with a search for lower states, in our DFT code (72 atoms): 599 s on 8 vCPUs (Intel Xeon).", "HSE06 relaxation, with a search for lower states, in our DFT code, 8 runs (72 to 73 atoms): 132 to 756 s each on 8 vCPUs (AMD EPYC, Intel Xeon).", "HSE06 band edges of the host in our DFT code, 2 runs (9 atoms): 13 s each on 16 vCPUs (AMD EPYC, Intel Xeon).", "HSE06 relaxation of the host's own cell in our DFT code (9 atoms): 14 s on 8 vCPUs (AMD EPYC).", "DD-RSH-CAM single point, with a search for lower states, in our DFT code (72 atoms): 350 s on 8 vCPUs (Intel Xeon).", "DD-RSH-CAM relaxation, with a search for lower states, in our DFT code, 8 runs (72 to 73 atoms): 276 to 1,401 s each on 8 vCPUs (AMD EPYC, Intel Xeon).", "DD-RSH-CAM band edges of the host in our DFT code, 2 runs (9 atoms): 18 to 73 s each on 16 vCPUs (Intel Xeon).", "DD-RSH-CAM relaxation of the host's own cell in our DFT code (9 atoms): 30 s on 8 vCPUs (Intel Xeon).", "HSE06 relaxation, with a search for lower states, in our DFT code, 5 runs (73 atoms): 17 to 21 s each on one H100.", "DD-RSH-CAM relaxation, with a search for lower states, in our DFT code, 5 runs (73 atoms): 22 to 51 s each on one H100.", "HSE06 single point of a reference in our DFT code (1 atoms): 14 s on 8 vCPUs (AMD EPYC).", "r²SCAN single point, with a search for lower states, in our DFT code, 4 runs (72 to 73 atoms): 38 to 143 s each on 8 vCPUs (AMD EPYC, AMD EPYC 9755).", "r²SCAN single point of a reference in our DFT code (1 atoms): 8 s on 8 vCPUs (Intel Xeon)."]}